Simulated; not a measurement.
{"formula": "Ag2HfTeO6", "space_group": "R3", "property": "spontaneous polarisation and its reversal", "method": {"name": "r²SCAN, by the Berry phase along a path from a relaxed non-polar structure, at 0 K", "program": "The DFT code, with our own scripts for that structure, the path, the branch and the barrier", "known_error": "The error of these figures isn't known, since our tests against measurement counted no such run."}, "notes": ["Of four far references that were found, DFT was given only the one that a learned potential, PET-OMat, chose after relaxing each itself. No value here is the potential's.", "References were sought only in the crystal's primitive cell. An antipolar order that needs a larger cell wasn't tried, and could lie far lower, even below the crystal.", "The search can miss a real ferroelectric, as in our tests it did NaNO₂, which reverses by turning its groups.", "The values leave out spin–orbit coupling.", "The remaining notes are on the crystal's structure and ground state.", "r²SCAN puts Cu's and Ag's filled d levels too high, so such a compound's gap is typically 0.8 to 1.5 eV too narrow, and can close."], "caution": "Some of these results are doubtful; see the notes after them.", "structure": {"cell": {"a": 5.444, "c": 16.259}, "sites": [["Ag", "3a", 0, 0, 0], ["Ag", "3a", 0, 0, 0.2729], ["Hf", "3a", 0, 0, 0.4749], ["Te", "3a", 0, 0, 0.7951], ["O", "9b", 0.0625, 0.6991, 0.5335], ["O", "9b", 0.0658, 0.344, 0.398]], "relaxed_in": "r²SCAN", "starting_structure": "a calculated one, made by putting other elements into a structure from the Materials Project or the Crystallography Open Database and relaxing it with the learned potential PET-OMat"}, "values": {"spontaneous_polarisation_μC_per_cm2": null, "switching_barrier_upper_bound_meV_per_atom": null, "polar_well_depth_upper_bound_meV_per_atom": null, "ideal_switching_field_upper_bound_MV_per_cm": null}, "ground_state": {"method": "r²SCAN", "program": "dft", "energy_above_hull_meV_per_atom": 42, "magnetic_order": "none"}, "notes_on_the_results": {"notes": ["This run failed a check, so its figures are only in these notes, as calculated, and aren't given as values. The route that was found is so long and so high that it says little of the crystal's own polarisation.", "The polarisation came out as 1.9 μC/cm², along +c. The polarisation is the change from the reference, a non-polar structure halfway to the reversed crystal, on the one branch that the Berry phase follows over 10 points of a path from there to the crystal, which are interpolated and not relaxed. It is the charge that this route carries, and one that moves other atoms, or turns whole molecules, can give another size or the opposite sign.", "Relaxed with its symmetry held, the reference has space group P-1, and came out 256 meV per atom above the crystal.", "With its own axes and origin, it has a = 5.119 Å, b = 5.61 Å, c = 5.65 Å, alpha = 62.31°, beta = 87.91° and gamma = 85.37°, with Ag at 1a (0, 0, 0), Ag at 1c (0, 0.5, 0), Hf at 1f (0.5, 0, 0.5), Te at 1h (0.5, 0.5, 0.5), O at 2i (0.2163, 0.2924, 0.4989), O at 2i (0.3484, 0.62, 0.755) and O at 2i (0.3517, 0.8596, 0.2417).", "From the reference to the crystal, the crystal's sites move along the polarisation by Ag1 +0.56, Ag2 −0.43, Hf +0.15, Te −0.07, O1 +0.05 and O2 −0.05 Å, measured from the mean of the O atoms. The largest shift in any direction is 1.67 Å, of Ag.", "Barrier to reversal: at most 470 meV per atom, at 49% of the way from the crystal to the reference. The points between the two are interpolated and not relaxed, so the hump may be far smaller or absent on a better path, and another route could be easier. Without the hump, the barrier would be the reference's own height.", "No switching field is given, since the polarisation, as interpolated over 8 even steps, grows only slowly along part of the path, or falls there.", "The path has a gap at every point that was calculated, and the reference's is 0.60 eV.", "The search found only far references, which take a large shear, or a shift of over 1.2 Å for some atom or 0.56 Å as a root mean square. A real crystal may well not switch by so long a route.", "A path with a barrier of over 300 meV per atom doesn't show that a field could reverse the crystal."]}, "run_times": {"this_property": ["The learned potential PET-OMat, screening of polarisation-switching paths (10 atoms, 4 paths): 21 s on 4 vCPUs (Intel Xeon).", "r²SCAN relaxation, 2 runs (10 atoms): 5 s (140 k-points, 2 steps) and 14 s (100 k-points, 12 steps) on 16 vCPUs (AMD EPYC).", "r²SCAN single point (10 atoms, 315 k-points): 10 s on 16 vCPUs (AMD EPYC).", "r²SCAN single point with band energies (10 atoms, 180 k-points, bands at 455 k-points): 14 s on 16 vCPUs (AMD EPYC).", "r²SCAN single point with band energies, 2 runs (10 atoms, 180 k-points): 15 s (bands at 15 k-points) and 21 s (bands at 29 k-points) on 4 vCPUs (AMD EPYC).", "r²SCAN single point with Berry-phase polarisation, 9 runs (10 atoms, 8×8×8 k-mesh): 16 to 32 s each on 16 vCPUs (AMD EPYC), summing to 3.4 min.", "r²SCAN single point with Berry-phase polarisation (10 atoms, 8×8×8 k-mesh): 35 s on 4 vCPUs (AMD EPYC).", "Together these used 72 vCPU-minutes."]}}